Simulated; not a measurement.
{"material": "amorphous SiO₂/largely crystalline HfO₂ with an oxide layer of 50% Pm and 50% Zr, at 3.6×10¹⁴ cations/cm²", "family": "thinner and thicker dipole layers between amorphous silica and largely crystalline hafnia", "design": {"dopant": "Pm", "codopant": "Zr", "share": 50, "cations": 4}, "added_cations_1e14_per_cm2": {"Pm": 1.81, "Zr": 1.81}, "method": "Learned potentials made this structure. NEP89 quenched the two films, and PET-MAD relaxed them, and then, with every mass set to 25 u, melted the middle of the stack at 5000 K, held it at 3200 K for 4.5 ps, cooled it to 1400 K in 9 ps and then to 100 K, and relaxed it. r²SCAN in our DFT code at 500 eV (PAW, Γ point, dipole correction) then relaxed it for up to 12 steps, towards 0.12 eV/Å. Atoms tagged 0 stayed where the potentials put them, and those tagged 2 moved as one body. The undoped stacks' and crystalline oxides' values were calculated beforehand in our DFT code, with the same PAW files. A threshold shift is the vacuum step of a blank, which is the same stack with a layer of HfO₂, less this stack's. The learned potential is poor for open 4f shells, so it melted La in place of Pm, and only the DFT relaxation tells the two apart. There Pm is trivalent, with its 4f electrons held in the core, so their levels are left out of the gap. The blank's layer has as many cations as this one. What HSE06 adds to the blank is taken from a blank with eight. No cell was tested for whether bonds still join the silica to the hafnia.", "check_against_measurements": "At this dose the method failed its check. With La, Al and Y, mean shifts from the blank were 0.165 V off, where predicting no shift gives 0.166, though the three came out in the measured order. From the stack with no layer, which wasn't the check's zero, they were 0.05 V off. The measured values were interpolated or scaled from other doses, and the other elements and quantities are unchecked at this one. No measured shift was compared for Pm. No measured shift was compared for Zr.", "limits": "There is no silicon channel, gate metal or fixed charge, and the layer was put at the interface by hand. The potentials have no explicit long-range electrostatics. PET-MAD's energies favour large dipoles more than r²SCAN's do, so it probably exaggerates differences between layers. The slab's free faces can set its gap. The melt's height is fixed by an assumed volume for each oxide, which the added thickness mostly repeats.", "note": "This is one small glass. Its step scatters from glass to glass by 0.6 to 1.2 V, depending on the layer, so only the mean of many is a prediction. A state's shares are as our DFT code divides it among the atoms, and another division would give other shares.", "caution": "Some of these results are doubtful; see the notes after them.", "zero_of_the_shifts": "The blank only adds HfO₂ to HfO₂, which should shift nothing, yet its vacuum step lies 0.21 ± 0.05 V from that of the stack with no layer, for an unknown cause. So the zero of these shifts is unsure by about that much, and those from the blank were mostly more negative than the measured ones.", "threshold_shift_of_all_cells_V": {"mean": -0.258, "standard_error": 0.069, "cells": 127, "mean_from_the_stack_with_no_layer": -0.045}, "r2SCAN": {"vacuum_step_hafnia_less_silica_eV": -2.267, "slab_gap_eV": 3.382, "highest_filled_state_shares": {"O": 0.96, "Si": 0.04, "Hf": 0.0, "Zr": 0.01, "Pm": 0.0}, "lowest_empty_state_shares": {"O": 0.34, "Si": 0.01, "Hf": 0.24, "Zr": 0.42, "Pm": 0.0}, "threshold_shift_V": 0.668, "largest_force_left_eV_per_angstrom": 0.069, "dopants": {"Pm": {"effective_coordination_number": 6.59, "oxygen_bond_angstrom": 2.479, "share_of_its_oxygens_on_Si": 0.31, "share_of_its_oxygens_on_Hf": 0.77}, "Zr": {"effective_coordination_number": 4.75, "oxygen_bond_angstrom": 2.049, "share_of_its_oxygens_on_Si": 0.6, "share_of_its_oxygens_on_Hf": 0.5}}, "Si_O_Si_bridges": 42, "oxygens_on_one_Si": 12, "O_O_bonds": 0}, "structure_from_the_learned_potentials": {"cell_angstrom": [10.5, 10.5, 28.0], "elements": "O O Si O O Si O Si Si O O O Si O O O O O O O O O O Si O O O O O Si Si O Si Si O O O O Si O O O O Si Si O Si Si Si O O Si Si O Si O O O Si O O O Si O Si O O Si O O O Si O O Hf O O O Hf O Hf O O O O O O Hf O O Hf O O O O O Hf O Hf O Hf O Hf O Hf Hf O Hf Hf Hf O Hf O O Hf O O Hf O Hf O Hf O O O O O O O O Hf Hf O Hf O O O O Hf O Hf O O O Zr O O O O O Zr O Pm O Pm", "tags": "10111001000001111011110001100110010111100010001010000010110100100001101012122121121112211211112112221122221222212121212211221221111211122221121211111111111", "positions_angstrom": [[3.705, 7.701, 12.368], [4.267, 9.809, 8.819], [3.166, 0.766, 11.898], [6.71, 0.25, 13.537], [2.336, 1.955, 12.675], [1.011, 0.326, 6.772], [6.202, 9.382, 6.898], [6.428, 0.208, 11.944], [4.406, 6.244, 7.24], [1.91, 1.123, 5.67], [3.037, 5.492, 7.631], [6.726, 3.792, 5.211], [10.164, 8.204, 6.659], [1.019, 6.28, 10.094], [8.742, 1.848, 15.513], [2.465, 9.971, 12.639], [8.395, 3.901, 11.276], [7.624, 4.59, 7.629], [2.317, 8.795, 10.295], [0.746, 2.114, 16.862], [1.663, 6.004, 16.636], [2.706, 0.84, 10.34], [8.337, 10.475, 7.889], [10.288, 6.881, 9.2], [7.386, 8.302, 8.937], [1.996, 3.983, 9.41], [7.104, 9.326, 11.317], [5.408, 3.419, 7.492], [9.9, 5.67, 8.194], [2.35, 8.489, 11.903], [8.989, 5.689, 16.412], [10.489, 1.35, 7.477], [3.357, 1.663, 6.197], [1.77, 4.964, 10.683], [8.288, 2.269, 6.557], [10.38, 2.616, 13.72], [3.109, 5.355, 11.518], [0.93, 4.113, 11.804], [7.658, 7.963, 10.481], [9.252, 4.658, 5.707], [2.946, 2.609, 7.478], [0.332, 9.541, 6.046], [4.778, 0.514, 11.876], [2.288, 4.052, 7.806], [7.985, 3.82, 6.239], [8.599, 2.178, 9.193], [7.695, 2.761, 10.416], [4.647, 9.438, 7.278], [2.755, 10.053, 9.351], [0.233, 6.815, 6.024], [1.908, 10.267, 7.996], [6.268, 4.406, 8.482], [8.918, 1.454, 7.795], [4.84, 5.424, 5.874], [1.305, 3.195, 13.069], [10.433, 8.205, 8.273], [1.012, 7.83, 12.479], [6.38, 3.604, 9.855], [7.622, 9.087, 7.552], [9.26, 7.477, 10.375], [4.16, 0.255, 6.425], [5.475, 5.844, 8.449], [9.06, 3.208, 14.615], [4.175, 7.852, 7.031], [10.364, 5.351, 6.662], [8.543, 8.26, 6.499], [1.026, 4.237, 6.805], [3.913, 6.094, 12.755], [5.385, 5.494, 12.898], [4.233, 2.712, 5.281], [7.133, 1.473, 11.222], [5.255, 3.833, 5.896], [6.711, 9.603, 16.392], [6.848, 0.775, 22.729], [6.673, 2.472, 18.572], [6.851, 4.274, 22.739], [1.597, 0.773, 22.73], [5.514, 0.769, 19.158], [2.892, 9.515, 22.36], [8.696, 6.498, 13.193], [4.499, 5.878, 18.503], [9.618, 2.523, 20.97], [4.437, 5.916, 16.581], [3.275, 0.095, 15.484], [8.323, 8.253, 18.358], [9.29, 7.775, 22.782], [6.896, 6.021, 20.777], [2.931, 4.69, 15.854], [5.771, 4.367, 19.116], [6.893, 9.524, 20.772], [1.295, 5.927, 18.639], [9.241, 9.632, 13.963], [3.066, 7.316, 18.767], [2.022, 3.81, 14.35], [6.897, 2.531, 20.775], [0.298, 1.075, 19.168], [9.488, 1.529, 17.738], [1.645, 6.019, 20.777], [2.895, 2.518, 22.363], [6.849, 7.776, 22.73], [6.537, 9.556, 18.373], [9.751, 6.052, 17.856], [8.144, 9.521, 22.356], [4.365, 9.517, 20.97], [0.231, 0.772, 21.256], [8.145, 2.521, 22.36], [8.443, 3.168, 18.146], [8.145, 6.022, 22.362], [2.894, 6.016, 22.365], [0.23, 7.772, 21.256], [4.038, 7.769, 22.787], [4.19, 1.003, 17.02], [4.043, 4.267, 22.789], [7.471, 5.691, 17.024], [5.479, 7.769, 21.259], [0.512, 7.834, 19.105], [4.367, 6.019, 20.977], [7.856, 0.035, 15.085], [1.597, 7.768, 22.732], [0.234, 4.272, 21.26], [3.214, 2.832, 16.839], [2.64, 9.341, 18.91], [9.289, 0.769, 22.781], [9.616, 9.523, 20.964], [0.486, 4.153, 19.174], [4.037, 0.764, 22.783], [1.647, 2.528, 20.776], [9.57, 4.413, 15.634], [2.928, 4.602, 18.624], [2.925, 0.907, 18.674], [10.004, 7.83, 13.772], [5.484, 4.271, 21.264], [9.578, 10.175, 16.613], [1.819, 2.609, 18.535], [7.852, 0.629, 18.485], [4.37, 2.521, 20.976], [1.643, 9.52, 20.773], [9.293, 4.27, 22.783], [5.479, 0.769, 21.257], [5.904, 7.48, 19.033], [10.231, 8.384, 17.173], [1.6, 4.271, 22.738], [1.572, 9.354, 17.317], [9.617, 6.022, 20.973], [7.37, 5.262, 12.415], [6.907, 6.678, 11.02], [9.315, 7.133, 15.703], [7.803, 3.772, 13.863], [5.884, 1.986, 16.818], [3.252, 6.085, 14.268], [7.819, 6.417, 18.84], [0.901, 8.461, 15.216], [1.049, 0.486, 15.1], [4.381, 9.438, 17.748], [3.203, 8.103, 15.733]]}, "structure_after_r2SCAN": {"cell_angstrom": [10.5, 10.5, 28.0], "elements": "O O Si O O Si O Si Si O O O Si O O O O O O O O O O Si O O O O O Si Si O Si Si O O O O Si O O O O Si Si O Si Si Si O O Si Si O Si O O O Si O O O Si O Si O O Si O O O Si O O Hf O O O Hf O Hf O O O O O O Hf O O Hf O O O O O Hf O Hf O Hf O Hf O Hf Hf O Hf Hf Hf O Hf O O Hf O O Hf O Hf O Hf O O O O O O O O Hf Hf O Hf O O O O Hf O Hf O O O Zr O O O O O Zr O Pm O Pm", "tags": "10111001000001111011110001100110010111100010001010000010110100100001101012122121121112211211112112221122221222212121212211221221111211122221121211111111111", "positions_angstrom": [[3.918, 7.685, 12.232], [4.267, 9.809, 8.819], [3.294, 0.685, 11.874], [6.884, 0.212, 13.529], [2.553, 1.88, 12.706], [1.011, 0.326, 6.772], [6.202, 9.382, 6.898], [6.541, 0.187, 11.949], [4.406, 6.244, 7.24], [1.91, 1.123, 5.67], [3.037, 5.492, 7.631], [6.726, 3.792, 5.211], [10.164, 8.204, 6.659], [1.03, 6.248, 10.062], [9.091, 1.769, 15.425], [2.542, 9.883, 12.573], [8.496, 3.898, 11.21], [7.624, 4.59, 7.629], [2.361, 8.749, 10.228], [1.227, 1.948, 16.61], [2.088, 6.073, 16.429], [2.764, 0.808, 10.348], [8.337, 10.475, 7.889], [10.288, 6.881, 9.2], [7.386, 8.302, 8.937], [2.014, 3.949, 9.4], [7.2, 9.322, 11.309], [5.408, 3.419, 7.492], [9.9, 5.67, 8.194], [2.508, 8.402, 11.808], [9.418, 5.574, 16.228], [10.489, 1.35, 7.477], [3.357, 1.663, 6.197], [1.835, 4.965, 10.642], [8.288, 2.269, 6.557], [10.637, 2.48, 13.614], [3.227, 5.376, 11.379], [1.099, 4.086, 11.809], [7.696, 7.957, 10.472], [9.252, 4.658, 5.707], [2.946, 2.609, 7.478], [0.332, 9.541, 6.046], [4.887, 0.412, 11.882], [2.288, 4.052, 7.806], [7.985, 3.82, 6.239], [8.599, 2.178, 9.193], [7.716, 2.766, 10.405], [4.647, 9.438, 7.278], [2.764, 10.045, 9.331], [0.233, 6.815, 6.024], [1.908, 10.267, 7.996], [6.268, 4.406, 8.482], [8.918, 1.454, 7.795], [4.84, 5.424, 5.874], [1.531, 3.148, 13.038], [10.433, 8.205, 8.273], [1.236, 7.62, 12.36], [6.404, 3.615, 9.862], [7.622, 9.087, 7.552], [9.299, 7.488, 10.385], [4.16, 0.255, 6.425], [5.475, 5.844, 8.449], [9.349, 3.107, 14.501], [4.175, 7.852, 7.031], [10.364, 5.351, 6.662], [8.543, 8.26, 6.499], [1.026, 4.237, 6.805], [4.091, 6.06, 12.594], [5.515, 5.35, 12.767], [4.233, 2.712, 5.281], [7.174, 1.496, 11.246], [5.255, 3.833, 5.896], [7.271, 9.296, 16.186], [7.388, 0.587, 22.486], [7.124, 2.274, 18.311], [7.391, 4.087, 22.496], [2.137, 0.585, 22.486], [6.014, 0.572, 18.951], [3.432, 9.328, 22.117], [8.84, 6.482, 13.155], [5.029, 5.76, 18.209], [10.158, 2.335, 20.727], [4.884, 5.889, 16.301], [3.615, -0.093, 15.197], [8.847, 8.131, 18.18], [9.829, 7.587, 22.538], [7.436, 5.834, 20.534], [3.322, 4.656, 15.703], [6.185, 4.152, 18.862], [7.433, 9.337, 20.529], [1.774, 5.798, 18.41], [9.544, 9.613, 13.783], [3.588, 7.15, 18.604], [2.253, 3.816, 14.281], [7.437, 2.343, 20.532], [0.825, 0.91, 18.928], [9.973, 1.403, 17.549], [2.185, 5.831, 20.534], [3.435, 2.331, 22.12], [7.389, 7.588, 22.487], [7.028, 9.384, 18.133], [10.212, 5.858, 17.663], [8.684, 9.334, 22.112], [4.905, 9.33, 20.727], [0.771, 0.585, 21.012], [8.685, 2.333, 22.116], [8.88, 3.024, 17.962], [8.685, 5.834, 22.119], [3.433, 5.829, 22.122], [0.77, 7.584, 21.013], [4.578, 7.581, 22.544], [4.609, 0.83, 16.651], [4.583, 4.079, 22.546], [7.908, 5.598, 16.856], [6.019, 7.581, 21.016], [0.978, 7.656, 18.9], [4.907, 5.831, 20.733], [8.181, -0.011, 14.958], [2.136, 7.581, 22.489], [0.774, 4.084, 21.017], [3.72, 2.668, 16.519], [3.215, 9.186, 18.675], [9.829, 0.581, 22.538], [10.156, 9.335, 20.721], [1.035, 3.974, 18.928], [4.577, 0.576, 22.54], [2.187, 2.341, 20.533], [9.978, 4.306, 15.443], [3.399, 4.495, 18.125], [3.445, 0.749, 18.372], [10.232, 7.774, 13.623], [6.024, 4.083, 21.02], [10.09, 10.091, 16.409], [2.336, 2.435, 18.234], [8.34, 0.468, 18.239], [4.91, 2.334, 20.733], [2.183, 9.332, 20.53], [9.833, 4.082, 22.54], [6.019, 0.581, 21.014], [6.414, 7.326, 18.815], [10.711, 8.288, 16.966], [2.14, 4.084, 22.495], [2.089, 9.128, 17.124], [10.157, 5.834, 20.73], [7.528, 5.23, 12.386], [6.975, 6.659, 11.024], [9.776, 7.018, 15.546], [8.067, 3.7, 13.807], [6.421, 1.627, 16.526], [3.478, 6.074, 14.118], [8.362, 6.3, 18.659], [1.241, 8.451, 14.975], [1.371, 0.314, 14.844], [4.877, 9.275, 17.437], [3.506, 8.014, 15.504]]}, "notes_on_the_results": {"known_limit": "Where our DFT code holds a lanthanide's 4f shell in the core, it uses pslibrary's PAW files with an added f projector. That projector was set by agreement with VASP, so a repeat in VASP isn't wholly independent. "}, "run_times": ["melt and quench of 2 cells with the learned potential PET-MAD, 64 runs (155 atoms): 2,363 to 4,359 s each on 4 vCPUs (AMD EPYC, Intel Xeon).", "r²SCAN relaxation in our DFT code, 127 runs (155 atoms): 109 to 729 s each on 16 vCPUs (AMD EPYC, Intel Xeon).", "HSE06 single point in our DFT code, 4 runs (155 atoms): 402 to 594 s each on 16 vCPUs (AMD EPYC)."]}